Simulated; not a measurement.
{"formula": "C20H20N4O6S2", "space_group": "P-1", "property": "electric field gradients and quadrupole couplings", "method": {"name": "r²SCAN+rVV10", "program": "dft", "known_error": "In our tests on 74 crystals, 83 quadrupole couplings of various elements lay typically 10% from the measured ones, and within 25% four times in five, though small ones can be far off."}, "notes": ["The gradients are for atoms at rest. Vzz is the tensor's principal value of largest size. A coupling is the size of eQVzz/h, for the isotope's tabulated quadrupole moment Q (Stone, IAEA, INDC(NDS)-0833, 2021). A site's number counts its element's sites in the structure's order.", "Our tests had no ²H, and no ¹⁴N in a molecule. Where water or a CH₃, NH₃ or NH₄ group turns, a measured coupling is an average, and can be far smaller.", "The remaining notes are on the crystal's structure and ground state.", "In a crystal of molecules, the gap in r²SCAN+rVV10 was typically 35 to 45% narrower than by G₀W₀ in our tests."], "caution": "Some of these results are doubtful; see the notes after them.", "structure": {"cell": {"a": 6.905, "b": 8.064, "c": 9.382, "alpha": 111.83, "beta": 93, "gamma": 97.71}, "sites": [["C", "2i", 0.036, 0.2293, 0.0672], ["C", "2i", 0.0634, 0.496, 0.9412], ["C", "2i", 0.0748, 0.6352, 0.882], ["C", "2i", 0.1607, 0.223, 0.9524], ["C", "2i", 0.1727, 0.3525, 0.89], ["C", "2i", 0.235, 0.0429, 0.4611], ["C", "2i", 0.2885, 0.0893, 0.3413], ["C", "2i", 0.3176, 0.7477, 0.3429], ["C", "2i", 0.3595, 0.9595, 0.2171], ["C", "2i", 0.3745, 0.7917, 0.2171], ["H", "2i", 0.0247, 0.1269, 0.1162], ["H", "2i", 0.1809, 0.1344, 0.5619], ["H", "2i", 0.2196, 0.848, 0.5564], ["H", "2i", 0.2455, 0.1139, 0.9121], ["H", "2i", 0.2675, 0.347, 0.8008], ["H", "2i", 0.2772, 0.2228, 0.3445], ["H", "2i", 0.2779, 0.5594, 0.4423], ["H", "2i", 0.3981, 0.498, 0.2753], ["H", "2i", 0.4036, 0.9933, 0.1207], ["H", "2i", 0.4255, 0.6903, 0.1206], ["O", "2i", 0.1986, 0.4808, 0.6102], ["O", "2i", 0.2199, 0.8094, 0.7204], ["O", "2i", 0.4392, 0.6654, 0.8315], ["N", "2i", 0.2493, 0.8765, 0.4599], ["N", "2i", 0.3279, 0.589, 0.3529], ["S", "2i", 0.2457, 0.6466, 0.7494]], "relaxed_in": "r²SCAN+rVV10", "starting_structure": "a measured one from the Crystallography Open Database"}, "values": {"sites": {"C1": {"Vzz_1e21_V_per_m2": 3.22, "asymmetry": 0.11}, "C2": {"Vzz_1e21_V_per_m2": 2.5, "asymmetry": 0.26}, "C3": {"Vzz_1e21_V_per_m2": -2.08, "asymmetry": 0.48}, "C4": {"Vzz_1e21_V_per_m2": 3.26, "asymmetry": 0.15}, "C5": {"Vzz_1e21_V_per_m2": 2.99, "asymmetry": 0.3}, "C6": {"Vzz_1e21_V_per_m2": -3.32, "asymmetry": 0.56}, "C7": {"Vzz_1e21_V_per_m2": 2.19, "asymmetry": 0.14}, "C8": {"Vzz_1e21_V_per_m2": -2.7, "asymmetry": 0.81}, "C9": {"Vzz_1e21_V_per_m2": 4.25, "asymmetry": 0.07}, "C10": {"Vzz_1e21_V_per_m2": 1.87, "asymmetry": 0.73}, "H1": {"Vzz_1e21_V_per_m2": 2.86, "asymmetry": 0.04, "isotope": "2H", "quadrupole_coupling_size_MHz": 0.198, "highest_NQR_line_MHz": 0.15}, "H2": {"Vzz_1e21_V_per_m2": 2.82, "asymmetry": 0.06, "isotope": "2H", "quadrupole_coupling_size_MHz": 0.195, "highest_NQR_line_MHz": 0.149}, "H3": {"Vzz_1e21_V_per_m2": 2.44, "asymmetry": 0.23, "isotope": "2H", "quadrupole_coupling_size_MHz": 0.168, "highest_NQR_line_MHz": 0.136}, "H4": {"Vzz_1e21_V_per_m2": 2.82, "asymmetry": 0.07, "isotope": "2H", "quadrupole_coupling_size_MHz": 0.195, "highest_NQR_line_MHz": 0.15}, "H5": {"Vzz_1e21_V_per_m2": 2.88, "asymmetry": 0.07, "isotope": "2H", "quadrupole_coupling_size_MHz": 0.199, "highest_NQR_line_MHz": 0.153}, "H6": {"Vzz_1e21_V_per_m2": 2.97, "asymmetry": 0.06, "isotope": "2H", "quadrupole_coupling_size_MHz": 0.205, "highest_NQR_line_MHz": 0.157}, "H7": {"Vzz_1e21_V_per_m2": 3.18, "asymmetry": 0.2, "isotope": "2H", "quadrupole_coupling_size_MHz": 0.22, "highest_NQR_line_MHz": 0.176}, "H8": {"Vzz_1e21_V_per_m2": 3.09, "asymmetry": 0.2, "isotope": "2H", "quadrupole_coupling_size_MHz": 0.214, "highest_NQR_line_MHz": 0.171}, "H9": {"Vzz_1e21_V_per_m2": 2.84, "asymmetry": 0.03, "isotope": "2H", "quadrupole_coupling_size_MHz": 0.196, "highest_NQR_line_MHz": 0.149}, "H10": {"Vzz_1e21_V_per_m2": 2.83, "asymmetry": 0.07, "isotope": "2H", "quadrupole_coupling_size_MHz": 0.195, "highest_NQR_line_MHz": 0.15}, "O1": {"Vzz_1e21_V_per_m2": 12.1, "asymmetry": 0.23, "isotope": "17O", "quadrupole_coupling_size_MHz": 7.52, "highest_NQR_line_MHz": 2.23}, "O2": {"Vzz_1e21_V_per_m2": 12.5, "asymmetry": 0.17, "isotope": "17O", "quadrupole_coupling_size_MHz": 7.72, "highest_NQR_line_MHz": 2.3}, "O3": {"Vzz_1e21_V_per_m2": 12.1, "asymmetry": 0.13, "isotope": "17O", "quadrupole_coupling_size_MHz": 7.51, "highest_NQR_line_MHz": 2.24}, "N1": {"Vzz_1e21_V_per_m2": -3.76, "asymmetry": 0.97, "Vzz_axis": "at 90° to the line to its nearest atom, an H", "isotope": "14N", "quadrupole_coupling_size_MHz": 1.86, "highest_NQR_line_MHz": 1.84}, "N2": {"Vzz_1e21_V_per_m2": -7.35, "asymmetry": 0.42, "Vzz_axis": "at 88° to the line to its nearest atom, an H", "isotope": "14N", "quadrupole_coupling_size_MHz": 3.63, "highest_NQR_line_MHz": 3.1}, "S": {"Vzz_1e21_V_per_m2": 0.77, "asymmetry": 0.85, "isotope": "33S", "quadrupole_coupling_size_MHz": 1.29, "highest_NQR_line_MHz": 0.72}}}, "ground_state": {"method": "r²SCAN+rVV10", "program": "dft", "energy_above_hull_meV_per_atom": 185, "magnetic_order": "none"}, "notes_on_the_results": {"notes": ["By Löwdin's projections, N1's p orbital along the axis of Vzz holds 1.47 electrons, and the two across it 1.26 each on average; N2's p orbital along the axis of Vzz holds 1.64 electrons, and the two across it 1.29 each on average. These counts move charge from anions to cations, so they compare only between sites with like neighbours, and to about 0.03 electron. In our tests such counts followed large changes of a gradient, but not always those of about 10%.", "Where the asymmetry is near 1, Vzz's sign and axis say little.", "The remaining notes are on the crystal's structure and ground state.", "Its volume ends 8% smaller than in the measured structure from which it began. The calculation leaves out thermal and zero-point expansion."]}, "run_times": {"this_property": ["r²SCAN+rVV10 single point with electric field gradients (52 atoms, 96 k-points): 39 s on 16 vCPUs (Intel Xeon).", "r²SCAN+rVV10 single point (52 atoms, 96 k-points): 59 s on 16 vCPUs (Intel Xeon).", "Together these used 26 vCPU-minutes."]}}